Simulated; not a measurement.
{"material": "amorphous SiO₂/largely crystalline HfO₂ with an oxide layer of Ce, at 10.9×10¹⁴ cations/cm²", "family": "thinner and thicker dipole layers between amorphous silica and largely crystalline hafnia", "design": {"dopant": "Ce", "codopant": null, "share": 50, "cations": 12}, "added_cations_1e14_per_cm2": {"Ce": 10.88}, "method": "Learned potentials made this structure. NEP89 quenched the two films, and PET-MAD relaxed them, and then, with every mass set to 25 u, melted the middle of the stack at 5000 K, held it at 3200 K for 4.5 ps, cooled it to 1400 K in 9 ps and then to 100 K, and relaxed it. r²SCAN at 500 eV (PAW, Γ point, dipole correction) then relaxed it for up to 12 steps, towards 0.12 eV/Å. Atoms tagged 0 stayed where the potentials put them, and those tagged 2 moved as one body. The undoped stacks' and crystalline oxides' values were calculated beforehand in the DFT code, with the same PAW files. A threshold shift is the vacuum step of a blank, which is the same stack with a layer of HfO₂, less this stack's. The blank's layer has as many cations as this one. What HSE06 adds to the blank is taken from a blank with eight. No cell was tested for whether bonds still join the silica to the hafnia.", "check_against_measurements": "At this dose the method failed its check. With La, Al and Y, mean shifts from the blank were 0.37 V off, where predicting no shift gives 0.29, though the three came out in the measured order. From the stack with no layer, which wasn't the check's zero, they were 0.20 V off. The measured values were interpolated or scaled from other doses, and the other elements and quantities are unchecked at this one. No measured shift was compared for Ce.", "limits": "There is no silicon channel, gate metal or fixed charge, and the layer was put at the interface by hand. The potentials have no explicit long-range electrostatics. PET-MAD's energies favour large dipoles more than r²SCAN's do, so it probably exaggerates differences between layers. The slab's free faces can set its gap. The melt's height is fixed by an assumed volume for each oxide, which the added thickness mostly repeats.", "note": "This is one small glass. Its step scatters from glass to glass by 0.6 to 1.2 V, depending on the layer, so only the mean of many is a prediction. A state's shares are as the DFT code divides it among the atoms, and another division would give other shares.", "zero_of_the_shifts": "The blank only adds HfO₂ to HfO₂, which should shift nothing, yet its vacuum step lies 0.41 ± 0.05 V from that of the stack with no layer, for an unknown cause. So the zero of these shifts is unsure by about that much, and those from the blank were mostly more negative than the measured ones.", "threshold_shift_of_all_cells_V": {"mean": -0.742, "standard_error": 0.063, "cells": 125, "mean_from_the_stack_with_no_layer": -0.341}, "r2SCAN": {"vacuum_step_hafnia_less_silica_eV": -0.11, "slab_gap_eV": 0.319, "highest_filled_state_shares": {"O": 0.96, "Si": 0.0, "Hf": 0.04, "Ce": 0.0}, "lowest_empty_state_shares": {"O": 0.04, "Si": 0.0, "Hf": 0.0, "Ce": 0.96}, "threshold_shift_V": -1.694, "largest_force_left_eV_per_angstrom": 0.459, "dopants": {"Ce": {"effective_coordination_number": 5.0, "oxygen_bond_angstrom": 2.225, "share_of_its_oxygens_on_Si": 0.51, "share_of_its_oxygens_on_Hf": 0.45}}, "Si_O_Si_bridges": 36, "oxygens_on_one_Si": 25, "O_O_bonds": 0}, "structure_from_the_learned_potentials": {"cell_angstrom": [10.5, 10.5, 31.0], "elements": "O O Si O O O O Si O O O Si O O O Si O Si Si O O O O O O O Si O Si Si O O O Si O O Si O Si O Si O O O O Si O O Si O Si O O O O Si O O Si O O Si Si O O Si Si O Si Si O O O O Hf O O O O O O O O O Hf Hf O Hf Hf O O Hf O Hf O O O Hf O Hf Hf O O O O O O Hf Hf O O O Hf Hf O O Hf O Hf O O Hf O O O Hf O O O O Hf Hf O Hf O O O Hf O O O O Hf Hf O O O O Ce O O O O O O O Ce O O Ce Ce Ce Ce O O Ce Ce Ce O Ce O Ce Ce O O O O O O O", "tags": "100010011000011001001011001001101010111110011001111100111000010011110011221211122212221211122112112121212221221112121211222212211112221121112121111111111111111111111111111111111111", "positions_angstrom": [[5.486, 1.144, 9.406], [10.329, 9.98, 5.394], [3.38, 1.358, 6.097], [6.757, 5.049, 8.291], [0.824, 9.324, 9.815], [6.169, 8.656, 5.594], [4.841, 9.188, 7.776], [7.745, 6.928, 15.879], [7.906, 2.221, 14.839], [3.032, 5.545, 5.169], [8.821, 7.913, 5.47], [7.364, 7.682, 6.137], [7.902, 3.769, 6.322], [7.659, 7.247, 10.315], [3.144, 1.809, 10.224], [0.332, 0.782, 6.212], [10.494, 8.426, 7.502], [6.228, 5.372, 13.855], [10.331, 9.633, 8.591], [9.469, 2.91, 8.318], [1.817, 1.343, 12.378], [4.723, 3.605, 8.918], [5.499, 5.649, 10.408], [6.933, 3.312, 10.282], [10.488, 4.592, 6.614], [1.016, 7.548, 5.203], [10.129, 3.657, 9.7], [3.54, 8.05, 5.831], [9.413, 3.357, 6.757], [7.497, 9.282, 15.136], [4.239, 7.413, 16.572], [0.295, 0.471, 7.816], [6.984, 5.795, 12.471], [10.304, 8.426, 5.872], [5.32, 4.25, 17.133], [1.853, 0.997, 5.777], [1.188, 8.413, 11.141], [6.602, 9.512, 9.83], [3.303, 1.482, 11.821], [5.863, 3.815, 14.117], [2.888, 7.279, 17.468], [9.912, 2.078, 5.89], [6.963, 6.157, 5.834], [5.415, 7.933, 11.614], [7.756, 1.172, 11.976], [3.625, 4.202, 5.935], [1.872, 6.428, 7.334], [0.527, 9.165, 12.417], [7.63, 8.436, 9.225], [0.052, 0.733, 17.425], [5.993, 4.391, 9.544], [2.814, 8.446, 11.194], [3.558, 1.579, 7.704], [3.666, 2.724, 5.246], [6.333, 10.035, 14.307], [4.231, 2.094, 9.056], [9.917, 2.259, 10.53], [4.324, 0.111, 5.63], [2.386, 6.914, 5.851], [5.187, 4.408, 6.302], [7.48, 7.823, 7.737], [6.411, 6.701, 11.265], [4.714, 9.126, 6.175], [2.556, 3.998, 7.159], [0.626, 6.898, 10.943], [10.486, 5.532, 11.588], [0.919, 9.715, 13.92], [4.038, 2.588, 12.744], [6.7, 4.818, 6.68], [1.29, 4.928, 7.57], [6.821, 8.34, 16.361], [8.833, 9.599, 9.164], [6.382, 5.764, 25.767], [1.132, 8.518, 24.006], [1.775, 4.356, 17.903], [1.124, 5.79, 23.815], [0.545, 3.369, 14.444], [4.914, 1.785, 15.258], [5.373, 5.2, 19.722], [4.636, 8.52, 23.994], [4.635, 0.544, 23.809], [6.382, 0.514, 25.762], [9.545, 6.845, 21.45], [2.88, 5.765, 25.761], [9.885, 9.638, 24.304], [8.13, 1.8, 25.399], [2.84, 4.951, 21.932], [8.131, 7.049, 25.396], [6.069, 8.548, 20.654], [3.094, 9.749, 22.235], [1.892, 2.904, 19.189], [4.632, 1.802, 25.393], [4.631, 3.268, 24.004], [1.814, 1.094, 18.409], [6.356, 4.431, 22.186], [9.882, 8.202, 25.831], [3.388, 0.38, 17.41], [8.124, 0.338, 21.703], [6.38, 8.205, 25.818], [4.751, 5.704, 21.578], [4.632, 7.054, 25.388], [2.478, 0.563, 20.239], [6.38, 2.955, 25.828], [8.134, 3.284, 17.359], [1.128, 3.265, 24.003], [9.879, 5.76, 25.767], [8.138, 8.514, 24.006], [2.686, 8.975, 20.402], [9.877, 4.384, 24.296], [9.879, 2.953, 25.824], [8.19, 4.824, 19.762], [9.902, 4.455, 22.172], [9.97, 8.54, 20.489], [2.878, 4.386, 24.296], [9.84, 9.861, 22.086], [2.885, 8.204, 25.818], [9.244, 5.594, 18.198], [9.885, 0.512, 25.775], [6.437, 2.932, 16.189], [4.206, 7.562, 21.004], [2.879, 2.954, 25.823], [2.885, 9.637, 24.292], [8.137, 0.539, 23.818], [4.633, 5.789, 23.811], [4.795, 10.04, 19.945], [1.13, 1.801, 25.395], [2.886, 0.513, 25.76], [5.888, 7.989, 18.762], [1.349, 7.623, 21.029], [4.966, 2.496, 20.515], [8.107, 5.444, 21.687], [6.382, 4.386, 24.298], [8.128, 3.261, 24.004], [1.129, 7.051, 25.395], [0.766, 9.544, 19.231], [9.357, 6.779, 16.298], [8.129, 5.789, 23.815], [0.914, 5.644, 21.437], [0.348, 8.65, 15.018], [10.486, 4.5, 16.987], [1.127, 0.542, 23.815], [6.642, 6.902, 21.622], [6.388, 9.637, 24.293], [5.378, 6.102, 17.937], [2.195, 6.88, 13.693], [2.549, 9.699, 14.077], [4.942, 6.348, 13.94], [3.112, 8.513, 18.485], [0.665, 6.119, 14.857], [0.876, 4.16, 11.732], [6.151, 1.541, 17.721], [0.147, 0.633, 14.231], [8.079, 7.922, 14.463], [7.921, 1.916, 20.611], [7.247, 5.584, 15.091], [3.173, 5.872, 18.281], [6.663, 3.06, 19.358], [6.322, 10.033, 22.163], [4.358, 0.21, 11.919], [2.999, 3.068, 14.949], [9.703, 2.171, 16.078], [10.198, 8.952, 17.083], [4.088, 1.079, 21.612], [1.4, 7.251, 16.894], [0.554, 5.284, 19.448], [6.013, 1.522, 13.396], [5.062, 9.82, 17.681], [7.682, 1.335, 10.008], [8.016, 9.365, 20.293], [4.486, 9.45, 9.957], [0.937, 4.402, 9.047], [3.886, 8.117, 13.46], [10.474, 2.336, 12.704], [8.581, 10.179, 15.954], [1.912, 2.501, 16.709], [9.486, 7.573, 18.722], [9.974, 5.866, 13.083], [7.354, 6.146, 17.428], [2.504, 4.847, 15.809], [9.394, 4.911, 10.469]]}, "structure_after_r2SCAN": {"cell_angstrom": [10.5, 10.5, 31.0], "elements": "O O Si O O O O Si O O O Si O O O Si O Si Si O O O O O O O Si O Si Si O O O Si O O Si O Si O Si O O O O Si O O Si O Si O O O O Si O O Si O O Si Si O O Si Si O Si Si O O O O Hf O O O O O O O O O Hf Hf O Hf Hf O O Hf O Hf O O O Hf O Hf Hf O O O O O O Hf Hf O O O Hf Hf O O Hf O Hf O O Hf O O O Hf O O O O Hf Hf O Hf O O O Hf O O O O Hf Hf O O O O Ce O O O O O O O Ce O O Ce Ce Ce Ce O O Ce Ce Ce O Ce O Ce Ce O O O O O O O", "tags": "100010011000011001001011001001101010111110011001111100111000010011110011221211122212221211122112112121212221221112121211222212211112221121112121111111111111111111111111111111111111", "positions_angstrom": [[5.495, 1.148, 9.39], [10.329, 9.98, 5.394], [3.38, 1.358, 6.097], [6.757, 5.049, 8.291], [0.738, 9.28, 9.861], [6.169, 8.656, 5.594], [4.841, 9.188, 7.776], [7.774, 7.084, 16.095], [7.653, 2.305, 15.139], [3.032, 5.545, 5.169], [8.821, 7.913, 5.47], [7.364, 7.682, 6.137], [7.902, 3.769, 6.322], [7.688, 7.293, 10.27], [3.199, 1.854, 10.285], [0.332, 0.782, 6.212], [10.494, 8.426, 7.502], [6.271, 5.633, 13.869], [10.331, 9.633, 8.591], [9.469, 2.91, 8.318], [1.676, 1.096, 12.15], [4.723, 3.605, 8.918], [5.607, 5.584, 10.506], [6.976, 3.289, 10.249], [10.488, 4.592, 6.614], [1.016, 7.548, 5.203], [10.112, 3.623, 9.686], [3.54, 8.05, 5.831], [9.413, 3.357, 6.757], [7.535, 9.486, 15.418], [4.389, 7.319, 16.954], [0.295, 0.471, 7.816], [7.113, 6.195, 12.575], [10.304, 8.426, 5.872], [5.738, 4.074, 17.777], [1.853, 0.997, 5.777], [1.124, 8.359, 11.174], [6.61, 9.55, 9.82], [3.227, 1.381, 11.873], [5.952, 4.054, 13.663], [2.979, 7.154, 17.767], [9.912, 2.078, 5.89], [6.963, 6.157, 5.834], [5.356, 7.961, 11.444], [7.724, 1.289, 12.093], [3.625, 4.202, 5.935], [1.872, 6.428, 7.334], [0.44, 9.038, 12.474], [7.629, 8.485, 9.193], [0.387, 0.718, 17.312], [6.015, 4.369, 9.545], [2.746, 8.436, 11.182], [3.558, 1.579, 7.704], [3.666, 2.724, 5.246], [6.397, 10.338, 14.652], [4.231, 2.095, 9.068], [9.951, 2.237, 10.537], [4.324, 0.111, 5.63], [2.386, 6.914, 5.851], [5.187, 4.408, 6.302], [7.48, 7.823, 7.737], [6.453, 6.776, 11.235], [4.714, 9.126, 6.175], [2.556, 3.998, 7.159], [0.616, 6.829, 10.991], [10.553, 5.47, 11.72], [0.839, 9.705, 13.924], [3.806, 2.405, 12.984], [6.7, 4.818, 6.68], [1.29, 4.928, 7.57], [6.896, 8.508, 16.648], [8.81, 9.654, 9.096], [6.526, 5.892, 26.11], [1.276, 8.646, 24.349], [1.682, 4.326, 18.235], [1.268, 5.918, 24.158], [0.592, 3.117, 14.696], [4.877, 2.163, 15.486], [5.467, 5.295, 20.104], [4.78, 8.648, 24.337], [4.778, 0.672, 24.152], [6.526, 0.642, 26.105], [9.65, 7.024, 21.693], [3.023, 5.893, 26.103], [10.028, 9.766, 24.646], [8.274, 1.928, 25.742], [2.953, 5.097, 22.25], [8.275, 7.177, 25.739], [6.28, 8.614, 20.987], [3.214, 9.863, 22.575], [1.46, 2.858, 19.483], [4.776, 1.93, 25.736], [4.774, 3.396, 24.347], [1.896, 1.091, 18.702], [6.528, 4.517, 22.472], [10.026, 8.33, 26.174], [3.354, 0.167, 17.638], [8.262, 0.454, 22.07], [6.524, 8.333, 26.161], [4.878, 5.816, 21.968], [4.776, 7.182, 25.731], [2.73, 0.613, 20.466], [6.524, 3.083, 26.17], [8.25, 2.731, 17.729], [1.272, 3.393, 24.346], [10.023, 5.888, 26.11], [8.282, 8.642, 24.349], [2.924, 9.023, 20.748], [10.021, 4.512, 24.639], [10.022, 3.081, 26.167], [8.281, 5.029, 20.04], [10.046, 4.639, 22.5], [10.129, 8.736, 20.776], [3.022, 4.514, 24.639], [9.99, 9.992, 22.394], [3.029, 8.332, 26.16], [9.367, 5.848, 18.517], [10.029, 0.64, 26.118], [6.399, 2.496, 16.837], [4.36, 7.657, 21.406], [3.023, 3.082, 26.166], [3.029, 9.765, 24.635], [8.281, 0.667, 24.161], [4.777, 5.917, 24.154], [4.907, 9.971, 20.281], [1.274, 1.929, 25.738], [3.03, 0.641, 26.103], [6.058, 7.885, 19.14], [1.464, 7.792, 21.33], [5.058, 2.617, 20.804], [8.27, 5.616, 22.05], [6.526, 4.514, 24.641], [8.272, 3.389, 24.346], [1.273, 7.179, 25.738], [0.815, 9.796, 19.424], [9.405, 6.925, 16.511], [8.273, 5.917, 24.157], [1.042, 5.814, 21.766], [0.405, 8.69, 15.135], [10.42, 4.558, 17.324], [1.271, 0.67, 24.157], [6.763, 7.02, 22.047], [6.532, 9.765, 24.636], [5.527, 6.082, 18.277], [2.156, 6.982, 13.72], [2.47, 9.8, 14.054], [4.941, 6.57, 13.97], [3.154, 8.3, 18.883], [0.662, 6.278, 15.009], [1.036, 4.166, 11.931], [6.095, 1.108, 18.125], [-0.029, 0.579, 14.128], [8.12, 8.144, 14.716], [8.047, 2.105, 21.094], [7.117, 5.84, 15.236], [3.246, 5.682, 18.456], [6.789, 3.304, 19.918], [6.45, 10.152, 22.483], [4.304, 0.124, 11.883], [2.886, 3.157, 15.161], [9.592, 2.065, 16.233], [10.412, 9.052, 17.28], [4.305, 1.083, 21.929], [1.532, 7.31, 17.083], [0.647, 5.486, 19.754], [6.066, 1.883, 13.618], [5.068, 9.638, 17.97], [7.673, 1.303, 10.127], [8.155, 9.506, 20.618], [4.474, 9.478, 9.946], [0.913, 4.409, 9.054], [3.793, 8.223, 13.319], [10.566, 2.341, 12.725], [8.664, 10.37, 16.225], [2.396, 2.656, 17.158], [9.628, 7.801, 18.96], [10.011, 5.793, 13.207], [7.461, 6.2, 17.616], [2.334, 4.99, 15.885], [9.466, 4.81, 10.622]]}, "run_times": ["melt and quench of 2 cells with the learned potential PET-MAD, 64 runs (180 atoms): 2,544 to 5,465 s each on 4 vCPUs (AMD EPYC, Intel Xeon).", "r²SCAN relaxation, 127 runs (180 atoms): 558 to 12,392 s each on 16 vCPUs (AMD EPYC, Intel Xeon).", "HSE06 single point, 4 runs (180 atoms): 775 to 987 s each on 16 vCPUs (AMD EPYC, Intel Xeon)."]}